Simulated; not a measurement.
{"formula": "MnO2", "space_group": "R-3m", "property": "band gap", "method": {"name": "HSE06, without phonons or spin–orbit coupling", "program": "dft", "known_error": "In our tests on 44 magnetic insulators of 3d metals, HSE06 missed the measured gap, mostly an edge of absorption, by 0.7 eV on average, and was usually too wide."}, "notes": ["The least direct gap is taken within one spin.", "HSE06's band edges were sought on its k-mesh, at points where the ground state's bands lie at or near their edges, and where its own levels pointed to a narrower gap. So a place that symmetry doesn't fix is usually taken from those bands, and is only rough.", "Excitations within a partly filled d shell can absorb light far below this gap.", "Coordinates of k are in the reciprocal axes of the conventional cell.", "The remaining notes are on the crystal's structure and ground state.", "r²SCAN+U+rVV10 can choose the wrong magnetic order, or give one to a crystal that really has none."], "caution": "The crystal's structure or ground state is in some doubt; see the notes after the results.", "structure": {"cell": {"a": 2.865, "c": 13.233}, "sites": [["Mn", "3a", 0, 0, 0], ["O", "6c", 0, 0, 0.2619]], "relaxed_in": "r²SCAN+U+rVV10 (U = 1.7 eV on Mn)", "starting_structure": "a calculated one from the Open Quantum Materials Database"}, "values": {"band_gap_eV": 3.32, "gap_type": "indirect", "valence_top_at": "near k = (0.14, 0, 0.25)", "conduction_bottom_at": "near k = (0.3, 0, 0.94)", "least_direct_gap_eV": 3.52, "least_direct_gap_at": "near k = (0.26, 0, 0.83)", "sizes_of_the_largest_moments_within_atomic_spheres_μB": {"Mn": 2.7}}, "measured": ["Measured on MnO2 (β, P42/mnm): band gap 0.26 eV.", "Measured on MnO2 (P42/mnm): band gap 0.26 eV (powder).", "Measured on MnO2 (phase not stated): band gap 0.25 eV.", "Measured on MnO2 (β): band gap 0.26 eV (thermal gap from intrinsic conduction, intrinsic conductivity vs temperature).", "Measured on MnO2 (rutile, P42/mnm): ordered moment 2.34 μB (for Mn, neutron scattering).", "Measured on MnO2 (P42/mnm): ordered moment 2.34 μB (for Mn)."], "ground_state": {"method": "r²SCAN+U+rVV10", "program": "dft", "energy_above_hull_meV_per_atom": 71, "band_gap_eV": 2.13, "magnetic_order": "ferromagnetic", "kind_of_order_is_decided_in_this_method": false}, "notes_on_the_results": {"notes": ["Both edges belong to the majority spin.", "The remaining notes are on the crystal's structure and ground state.", "The crystal's relaxation began in space group C2/m with 3 atoms in the primitive cell, and ended within 0.03 Å of the higher symmetry of space group R-3m.", "The crystal lies 71 meV per atom above another structure of this formula, a measured one (COD 1514234) in space group P4_2/mnm.", "The magnetic order is undecided, since the lowest states are too close to rank with confidence.", "The gap depends on the order: in r²SCAN+U+rVV10 and on the same k-points, another state, with opposed spins and no net moment, has a gap that is 0.24 eV wider."]}, "run_times": {"this_property": ["HSE06 single point with band energies, 2 runs (3 atoms, 196 k-points, spin-polarised): 8 s (bands at 1 k-point) and 9 s (bands at 4 k-points) on 16 vCPUs (Intel Xeon)."]}}